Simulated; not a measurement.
{"formula": "TmAcWO6", "space_group": "P312", "property": "point defect", "of": {"defect": "Mg on Tm's site"}, "method": {"name": "r²SCAN supercell at one k-point, searched from several starting structures in PBEsol, relaxed in VASP, given its energies by single points in our DFT code, corrected for its size, and set against HSE06's band edges", "program": "VASP 6.6.1 for the supercells' structures, with our DFT code for their energies, our DFT code for the band edges and the permittivity, and pydefect 0.10.1 for the correction", "known_error": "Twenty-four acceptors' levels were 0.26 eV from measured ones on average, and mostly too deep, and localised holes were up to 0.8 eV too deep; formation energies were 0.5 eV off for Schottky and Frenkel pairs, nearly all in halides, and a like calculation of neutral oxygen vacancies was 0.8 eV off. All those tests but the oxygen vacancies' had VASP's energies for the supercells, and not our DFT code's. The cells weren't relaxed again in our DFT code, which would usually change the energies only slightly. A capture's relaxation and emission peak are more sensitive to that."}, "notes": ["Charges from +3 to −1 were calculated, in a supercell of 54 atoms whose images lie 9.5 Å apart. There, at one mean-value k-point, away from Γ, VASP relaxed 14 defect structures with PBEsol, and then, with r²SCAN, the best at each charge that the defect held. A relaxation stops, often at its first step in the second functional, once it is predicted to gain under 4 meV more in the first or 8 meV in the second, and that gain is counted. One that runs out of steps may have up to 50 meV left. The size correction (after Kumagai and Oba) uses a static permittivity of 22 to 23 by axis.", "Its structure at a charge of +1 isn't described here, and may differ by bonds that are broken or made. Only the nearest neighbours are listed, so longer bonds may be left out. In such a compound of W, HSE06's gap may be too wide as well as too narrow, and the levels' depths err with it. The edges' error also passes into the formation energies of charged states, and of those with a shallow or localised carrier.", "The remaining notes are on the crystal's structure and ground state.", "Tm is calculated as trivalent, with its 4f electrons held in the core, so their moment and levels are left out. Its PAW file is pslibrary's, regenerated with an added f projector that was set by agreement with VASP.", "Tm's empty 4f level may really lie below the conduction band, and narrow the gap.", "The gap in r²SCAN is usually too narrow, unless a real 4f level lies inside it.", "The ground state's values with spin–orbit coupling are our DFT code's without it, plus the changes that VASP finds in r²SCAN, since our DFT code can't add it with our PAW files that hold 4f electrons in the core."], "caution": "Some of these results are doubtful; see the notes after them.", "values": {"host_band_gap_eV": 4.68, "stable_charges": null, "transition_levels": [{"charges": "+2/+1", "above_valence_band_eV": null, "below_conduction_band_eV": null}, {"charges": "+1/0", "above_valence_band_eV": null, "below_conduction_band_eV": null}, {"charges": "0/-1", "above_valence_band_eV": 1.25, "below_conduction_band_eV": 3.43, "kind": "hole localised at the defect"}], "formation_energy_with_fermi_level_at_valence_band_top_eV": {"+2": null, "+1": null, "0": 1.37, "-1": 2.62}, "formation_energy_with_fermi_level_in_mid_gap_eV": 0.28, "growth_for_these_energies": {"favours_the_defect": "most", "chemical_potentials_from_elements_at_0_K_eV": {"Mg": -4.85, "Tm": -8.42}, "in_equilibrium_with": ["the phases into which the crystal would decompose, in its place", "O₂ gas at 1000 K and 1 bar", "solid Ac₂WO₆ (structure by analogy)", "solid Ac₂W₂O₉ (structure by analogy)", "solid Tm₆WO₁₂ from the Materials Project", "solid MgO from the Materials Project"]}, "unpaired_electrons_outside_4f_shells": {"+2": 1, "+1": 0, "0": 1, "-1": 0}, "capture_of_a_carrier": {"charge_before": 0, "captures": "electron", "zero_phonon_line_eV": 3.43, "relaxation_energy_eV": 1.64, "mean_phonon_energy_meV": 42, "huang_rhys_factor": 38.9, "classical_barrier_to_nonradiative_capture_eV": 0.49, "emission_peak_if_radiative_eV": 1.79, "emission_width_at_300_K_eV": 0.75}}, "structure": {"cell": {"a": 5.498, "c": 5.224}, "sites": [["Tm", "1a", 0, 0, 0], ["Ac", "1d", "1/3", "2/3", 0.5], ["W", "1e", "2/3", "1/3", 0], ["O", "6l", 0.3692, 0.0546, 0.7906]], "relaxed_in": "r²SCAN", "starting_structure": "a calculated one from the Alexandria database"}, "ground_state": {"method": "r²SCAN", "program": "our DFT code", "energy_above_hull_meV_per_atom": 65, "magnetic_order_without_4f_moments": "none"}, "notes_on_the_results": {"notes": ["Aligned by the mean electrostatic potential, HSE06's valence-band top lies 0.70 eV below r²SCAN's, and its conduction-band bottom 0.42 eV above r²SCAN's, whose gap is 3.56 eV with the supercell's settings. These values leave out spin–orbit coupling, which narrows the ground state's gap by 0.13 eV. The 4f electrons of Tm are held in the core, so any band edge, level or trapping that they would bring is left out. Unless it is said below, a deep level stays put while those edges move, so its depth changes by that edge's shift.", "The formation energies and levels are from single points in our DFT code with r²SCAN, at the same k-point, on the structures that VASP relaxed: the perfect cell's and the defect's at charges of +3, +2, +1 and −1, and also as the trapped hole distorts it. The elements' energies are our DFT code's too, as the chemical potentials are. The structures, the spins, the orbitals that decide which states count and the relaxation that follows a capture are VASP's. So are r²SCAN's own gap and band edges above, and the energy by which the perfect crystal traps a carrier, which therefore compares only roughly with the energies here. Our DFT code holds the 4f electrons of Tm in the core too, with an f projector that was set by agreement with VASP.", "At the level (0/−1) the hole is localised on a single O (one with 1 Ac, 1 Mg and 1 W neighbours). Its energy is taken from the orbital that it empties, in the distorted cell with that orbital filled, since r²SCAN would spread it out, and moves with the valence-band top from r²SCAN to HSE06.", "At a charge of −1, it has 6 O at 2.12 Å, where Tm had 6 O at 2.19 Å. At a charge of +2, with one unpaired electron and 88% of the atoms' spin on two O, it has 6 O at 1.96 to 2.14 Å, where Tm had 6 O at 2.19 Å, and lies 0.5 Å off the site, and 2 O atoms have moved 0.6 to 0.8 Å towards the defect's site, and two O have formed a bond of 1.37 Å. At a charge of 0 the defect has the localised hole. 80% of its orbital is on one O, with 7% on another O nearby. The first O's bond to W, of 1.90 Å, lengthens by 0.28 Å, its bond to Mg, of 2.12 Å, hardly changes, and its bond to Ac, of 2.51 Å, lengthens by 0.11 Å.", "These energies put the crystal 65 meV per atom above its competing phases of other formulas, so it is taken as level with them, which narrows the chemical potentials' range or fixes them.", "At a charge of 0 the defect can capture an electron from the conduction-band bottom, which frees 3.43 eV. The atoms then move, by 5.8 amu^½ Å in mass-weighted distance, and give 1.64 eV to phonons, so the emission peaks at 1.79 eV. Of that relaxation, 0.40 eV is the correction for the cell's size, mostly for the ions' polarisation beyond it. The motion and its forces are only those within the cell. By the forces that set off that motion, the phonons' mean energy is 42 meV, and so the Huang–Rhys factor is 39. That makes the band 0.62 eV wide at half its height in the cold, and 0.75 eV at 300 K. The two states' parabolas cross 0.49 eV up, which is the classical barrier to capture without light. Any error in HSE06's gap passes into these energies. Stiff modes rule the phonons' mean energy, so the Huang–Rhys factor is a lower bound. The electron is taken from its band's edge, though by this method it first traps itself in this crystal, by 0.66 eV, which would lower the zero-phonon line by as much. In our tests in GaN, this method's emission peaks were 0.15 to 0.9 eV too low.", "The closed shell at a charge of +1 came out unstable beside a stable open one, from whose structure it wasn't started. So a lower form or spin of it may have been missed, and its energy and levels aren't settled. By this method a hole also traps itself in the perfect crystal, by 0.78 eV, so no more than the rest of its depth binds it to the defect.", "These numbers aren't settled, and are only for information. The charges that came out stable are +2, 0 and −1. With the Fermi level at the valence-band top, the formation energy came out at 0.81 eV at a charge of +1.", "O₂ is taken as no richer than at 1000 K and 1 bar, and all else is at 0 K. With the Fermi level near enough to the valence-band top, or less than 2.06 eV below the conduction-band bottom, its energy may be below zero, and if so it would form until it had pushed the Fermi level back. No growth is in equilibrium with so unstable a crystal. Its own atoms' chemical potentials are on average 0.07 eV higher than those that are used, and one element's may be many times that, which would shift the formation energies, but not the levels.", "At one or more charges, the potentials at the distant atoms, on which the correction for the supercell's size is aligned, disagree among themselves. So that correction is unusually uncertain there, and the values that it's likeliest to spoil aren't given."]}, "run_times": {"this_property": ["Our DFT code, r²SCAN single point (9 atoms, 81 k-points): 8 s on 4 vCPUs (Intel Xeon).", "Our DFT code, r²SCAN single point, 6 runs (54 atoms, 1 k-point): from 13 s to 1.9 min (spin-polarised, charged cell) on 16 vCPUs (Intel Xeon), summing to 6.2 min.", "Our DFT code, HSE06 single point with band energies (9 atoms, 4×4×4 k-mesh, bands at 1 k-point): 1.9 min on 16 vCPUs (Intel Xeon).", "Our DFT code, r²SCAN single point with band energies (9 atoms, 150 k-points, bands at 4 k-points): 15 s on 4 vCPUs (Intel Xeon).", "Our DFT code, r²SCAN single point with band energies (9 atoms, 150 k-points, bands at 16 k-points): 16 s on 16 vCPUs (Intel Xeon).", "Our DFT code, r²SCAN DFPT Γ-point phonons, permittivity and Born charges with their ground state (9 atoms, 81 k-points, 160-point k-mesh for the field's response in a reduced basis, 432-point k-mesh for the sum of the electric susceptibility): 3.6 min on 16 vCPUs (Intel Xeon).", "pydefect, finite-size charge corrections, 22 runs: 2 to 4 s each on 4 vCPUs, summing to 59 s.", "Its runs, timed or not, include those on the perfect crystal, and any on an element, but not those behind its hull of competing phases."]}}